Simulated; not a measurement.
{"formula": "Pt2Ag5Au4", "space_group": "P2/m", "property": "relaxed structure and formation energy", "method": {"name": "r²SCAN", "program": "dft", "known_error": "On alloys and other crystals with few anions or none in our tests, it missed measured formation enthalpies by 0.05 eV per atom and volumes by 1.5% on average. Its competing phases and elements may have used any of our builds. Put on one zero, their energies agreed within 0.13 meV per atom in nine of ten, but about one magnetic run in fifty ended in another state."}, "notes": ["A learned potential took the relaxation's first steps, and DFT finished it. No distortion of lower symmetry was looked for, except any that an order of spins or orbitals brings, so the crystal may be unstable against one.", "The values with spin–orbit coupling rest on a further run, with no atom moved. All the others leave it out.", "The hull is built from a list of measured and predicted phases of these elements, in the same method. Most of those were relaxed by a learned potential and then loosely by DFT, which in a few left the potential's cell as it was.", "In our tests the cohesive energies of 22 transition metals missed by 0.4 eV per atom on average, and a compound carries its elements' errors in proportion.", "The states at the Fermi level are averaged over about 0.1 eV.", "A label such as Ag1 counts that element's sites, in the structure's order.", "The formation energy is relative to fcc Pt, fcc Ag and fcc Au.", "Our list of phases has no other structure of this formula, so none was compared."], "values": {"formation_energy_eV_per_atom": -0.002, "energy_above_hull_meV_per_atom": 74, "cohesive_energy_eV_per_atom": 3.58, "band_gap_eV": 0.0, "states_at_fermi_level_per_eV_per_atom": 0.31, "unenhanced_sommerfeld_coefficient_mJ_per_K2_per_mol_of_atoms": 0.73, "density_g_per_cm3": 14.89, "volume_Å3_per_atom": 17.41, "magnetic_order": "none", "formation_energy_with_spin_orbit_eV_per_atom": 0.002, "band_gap_with_spin_orbit_eV": 0.0, "states_at_fermi_level_with_spin_orbit_per_eV_per_atom": 0.33, "dimensions_of_bonding": 3, "is_polar": false, "nearest_neighbours_Å": {"Pt–Pt": 2.65, "Pt–Ag": 2.77, "Pt–Au": 2.78, "Ag–Ag": 2.82, "Au–Au": 2.82}, "neighbours": {"Pt": "3 Pt (1 at 2.65 and 2 at 2.82 Å), 2 Ag at 2.77 and 2.79 Å and 6 Au (2 at 2.78, 2 at 2.89 and 2 at 2.90 Å)", "Ag1": "6 Ag (2 at 2.82, 2 at 2.83 and 2 at 2.86 Å) and 4 Au at 2.85 Å", "Ag2": "1 Pt at 2.77 Å, 4 Ag (2 at 2.82, 1 at 2.86 and 1 at 2.96 Å) and 6 Au (2 at 2.83, 2 at 2.97 and 2 at 3.08 Å)", "Ag3": "1 Pt at 2.79 Å, 4 Ag (2 at 2.82, 1 at 2.83 and 1 at 2.96 Å) and 6 Au (2 at 2.87, 2 at 2.95 and 2 at 3.05 Å)", "Au1": "3 Au (2 at 2.82 and 1 at 3.46 Å), 6 Ag (2 at 2.83, 2 at 2.95 and 2 at 2.97 Å) and 4 Pt (2 at 2.89 and 2 at 2.90 Å)", "Au2": "2 Pt at 2.78 Å, 2 Au at 2.82 Å and 8 Ag at 2.85 to 3.08 Å"}, "lowest_mixture_of_other_formulas": [{"formula": "Ag2Au3", "space_group": "P4/m", "share_of_atoms": 0.455, "formation_energy_eV_per_atom": -0.071, "structure_is_from": "OQMD"}, {"formula": "PtAg", "space_group": "R-3m", "share_of_atoms": 0.364, "formation_energy_eV_per_atom": -0.082, "structure_is_from": "the Materials Project"}, {"formula": "AgAu", "space_group": "P4/mmm", "share_of_atoms": 0.182, "formation_energy_eV_per_atom": -0.079, "structure_is_by_analogy": true}], "energy_above_that_mixture_meV_per_atom": 74}, "structure": {"cell": {"a": 7.35, "b": 2.82, "c": 9.272, "beta": 94.85}, "sites": [["Pt", "2m", 0.4323, 0, 0.363], ["Ag", "1a", 0, 0, 0], ["Ag", "2m", 0.0561, 0, 0.3086], ["Ag", "2m", 0.3142, 0, 0.8443], ["Au", "2n", 0.2264, 0.5, 0.5676], ["Au", "2n", 0.3165, 0.5, 0.1141]], "relaxed_in": "r²SCAN", "before_relaxation": {"source": "a calculated one from the Alexandria database", "space_group": "P2/m", "cell": {"a": 7.399, "b": 2.862, "c": 9.357, "beta": 94.88}, "sites": [["Pt", "2m", 0.4323, 0, 0.3635], ["Ag", "1a", 0, 0, 0], ["Ag", "2m", 0.0554, 0, 0.3082], ["Ag", "2m", 0.3153, 0, 0.8445], ["Au", "2n", 0.2268, 0.5, 0.5668], ["Au", "2n", 0.3171, 0.5, 0.1149]]}}, "notes_on_the_results": {"notes": ["No lower state came from starting with parallel or opposed spins."]}, "run_times": {"relaxation_and_ground_state": ["The learned potential PET-MAD, first guess at the structure, which DFT may not use (11 atoms): 15 s on 4 vCPUs (AMD EPYC).", "r²SCAN single point, 5 runs (11 atoms): from 17 s (168 k-points, light settings) to 30 s (48 k-points, spin-polarised) on 4 vCPUs (Intel Xeon), summing to 1.9 min.", "r²SCAN single point, 9 runs: from 7 s (11 atoms, 168 k-points, spin-polarised, light settings) to 40 s (22 atoms, 108 k-points, spin-polarised, light settings) on 16 vCPUs, summing to 3.1 min.", "r²SCAN relaxation (11 atoms, 192 k-points, 5 steps): 15 s on 16 vCPUs (Intel Xeon).", "r²SCAN single point with band energies (11 atoms, 240 k-points, bands at 332 k-points): 21 s on 16 vCPUs (Intel Xeon).", "r²SCAN single point with density of states (11 atoms, 96 k-points, 768-point k-mesh for the density of states): 16 s on 16 vCPUs (Intel Xeon).", "r²SCAN+SOC single point with density of states (11 atoms, 96 k-points, 768-point k-mesh for the density of states): 34 s on 16 vCPUs (AMD EPYC).", "Together these used 81 vCPU-minutes."]}}